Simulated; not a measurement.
{"formula": "RbCe2O4", "space_group": "Cmcm", "property": "relaxed structure and formation energy", "method": {"name": "r²SCAN+U (U = 1 eV on Ce)", "program": "dft", "known_error": "On oxides and halides of Ce and uranium in our tests, it missed measured formation enthalpies by 0.04 eV per atom on average."}, "notes": ["A learned potential took the relaxation's first steps, and DFT finished it. No distortion of lower symmetry was looked for, except any that an order of spins or orbitals brings, so the crystal may be unstable against one.", "The hull is built from a list of measured and predicted phases of these elements, in the same method. Most of those were relaxed by a learned potential and then loosely by DFT, which in a few left the potential's cell as it was.", "The energies of the metals with a U, and of O₂, F₂ and Cl₂, each have a shift that is fitted to measured formation enthalpies.", "The states at the Fermi level are averaged over about 0.1 eV.", "A label such as O1 counts that element's sites, in the structure's order.", "The formation energy is relative to bcc Rb, Ce's fitted energy and O₂'s fitted energy.", "Our list of phases has no other structure of this formula, so none was compared.", "The electrons with a U may settle in several states, and this is the lowest that a search found in this cell. The moment on Ce is the spin alone, without the orbital moment, which opposes the spin and is usually larger.", "r²SCAN+U can choose the wrong magnetic order, or give one to a crystal that really has none."], "caution": "Some of these results are doubtful; see the notes after them.", "values": {"formation_energy_eV_per_atom": -3.223, "energy_above_hull_meV_per_atom": 82, "band_gap_eV": 0.0, "states_at_fermi_level_per_eV_per_atom": 1.18, "unenhanced_sommerfeld_coefficient_mJ_per_K2_per_mol_of_atoms": 2.79, "density_g_per_cm3": 5.79, "volume_Å3_per_atom": 17.6, "magnetic_order": "ferromagnetic", "kind_of_order_is_decided_in_this_method": false, "net_moment_μB_per_formula_unit": 1.0, "dimensions_of_bonding": 3, "is_polar": false, "nearest_neighbours_Å": {"Ce–O": 2.19, "Rb–O": 2.85}, "neighbours": {"Rb": "8 O (2 at 2.85, 4 at 3.01 and 2 at 3.22 Å) [1 more O at 3.66 Å]", "Ce": "6 O at 2.19 to 2.53 Å [CeO₆ octahedron, uneven bonds, angles 75 to 103°]", "O1": "4 Ce at 2.53 Å and 2 Rb at 3.22 Å", "O2": "2 Ce at 2.19 Å (144° apart) and 2 Rb at 2.85 Å", "O3": "3 Ce (2 at 2.28 and 1 at 2.36 Å) and 2 Rb at 3.01 Å"}, "shortest_distances_of_other_pairs_Å": {"Ce–Ce": 3.57, "Rb–Rb": 3.58, "Rb–Ce": 3.63}, "lowest_mixture_of_other_formulas": [{"formula": "Ce7O12", "space_group": "R-3", "share_of_atoms": 0.543, "formation_energy_eV_per_atom": -3.819, "structure_is_from": "the Materials Project"}, {"formula": "Rb2CeO3", "space_group": "C2/m", "share_of_atoms": 0.343, "formation_energy_eV_per_atom": -2.612, "structure_is_from": "the Materials Project"}, {"formula": "RbCeO2", "space_group": "R-3m", "share_of_atoms": 0.114, "formation_energy_eV_per_atom": -2.936, "structure_is_by_analogy": true}], "energy_above_that_mixture_meV_per_atom": 82}, "structure": {"cell": {"a": 3.576, "b": 11.747, "c": 11.731}, "sites": [["Rb", "4c", 0, 0.113, 0.25], ["Ce", "8f", 0, 0.3663, 0.0727], ["O", "4a", 0, 0, 0], ["O", "4c", 0, 0.4245, 0.25], ["O", "8f", 0, 0.2525, 0.5931]], "relaxed_in": "r²SCAN+U (U = 1 eV on Ce)", "before_relaxation": {"source": "a calculated one from the Alexandria database", "space_group": "Cmcm", "cell": {"a": 3.591, "b": 11.811, "c": 11.786}, "sites": [["Rb", "4c", 0, 0.1115, 0.25], ["Ce", "8f", 0, 0.3663, 0.0719], ["O", "4a", 0, 0, 0], ["O", "4c", 0, 0.422, 0.25], ["O", "8f", 0, 0.2524, 0.5921]]}}, "notes_on_the_results": {"notes": ["One compound that might be among its lowest competing phases, Ce₁₆O₂₇ (from the Materials Project, space group P1, with 86 atoms in its primitive cell), went uncalculated, so the energy above the hull may be too low.", "Through its 6 O, Ce shares edges with 5 Ce, and corners with 3 Ce (Ce–O–Ce 144 to 180°). That count leaves out Rb.", "The magnetic order is undecided, since the lowest states are too close to rank with confidence.", "Occupations of the f shells' natural orbitals, out of 1 for each spin, with U = 1 eV on Ce: Ce, majority 0.50, 0.09, 0.06, 0.05, 0.03, 0.02 × 2 and minority 0.08, 0.05, 0.04, 0.02 × 3, 0.00.", "The crystal comes out as a metal with its U, which suits insulators: a U favours moments, and an order of charges or orbitals that would open a gap can be missed."]}, "run_times": {"relaxation_and_ground_state": ["The learned potential PET-MAD, first guess at the structure, which DFT may not use (14 atoms): 18 s on 4 vCPUs (AMD EPYC).", "r²SCAN+U single point, 8 runs (14 atoms): from 60 s to 5.0 min (both of those: 48 k-points, spin-polarised) on 4 vCPUs (Intel Xeon), summing to 20 min.", "r²SCAN+U single point, 17 runs (spin-polarised): from 23 s (28 atoms, 81 k-points, light settings) to 9.9 min (14 atoms, 450 k-points) on 16 vCPUs (Intel Xeon), summing to 35 min.", "r²SCAN+U search for the lowest filling of the orbitals, 2 runs (14 atoms, 12 k-points, spin-polarised, light settings): 23 s to 2.6 min each on 4 vCPUs (Intel Xeon).", "r²SCAN+U relaxation, 2 runs (14 atoms, spin-polarised): 13 min (192 k-points, 7 steps) and 19 min (450 k-points, 4 steps) on 16 vCPUs (Intel Xeon).", "r²SCAN+U single point with band energies, 2 runs (14 atoms, 450 k-points, spin-polarised): 80 s (bands at 10 k-points) and 1.9 min (bands at 181 k-points) on 16 vCPUs (Intel Xeon).", "Together these used 20 vCPU-hours."]}}